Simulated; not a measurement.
{"formula": "Ni12InSn3", "space_group": "P4/mmm", "property": "Bader charges", "method": {"name": "r²SCAN, with Bader's analysis of the density", "program": "our DFT code", "known_error": "In our tests on over 100 crystals, our DFT code's and VASP's mean charges of an element differed by 0.01 e in the median, and by about 0.3 e at most, in perchlorates, where our DFT code's match a calculation with all the electrons."}, "notes": ["A Bader charge is not an oxidation state: in a salt it's usually smaller, and in an alloy it also counts how the atoms share the space.", "Our own script averages the atoms' charges, and gives any maximum of the density on a bond between two like atoms of a non-metal or metalloid to those atoms.", "Electrons between the atoms, as in an electride, count as an atom's unless the density has a maximum there.", "The values leave out spin–orbit coupling."], "caution": "The crystal's structure or ground state is in some doubt; see the notes after the results.", "values": {"mean_charges_e": {"Ni": -0.19, "In": 0.54, "Sn": 0.57}, "mean_basin_volumes_Å3": {"Ni": 11.9, "In": 14.1, "Sn": 14.8}}, "structure": {"cell": {"a": 3.691, "c": 14.758}, "sites": [["Ni", "1a", 0, 0, 0], ["Ni", "1b", 0, 0, 0.5], ["Ni", "2g", 0, 0, 0.251], ["Ni", "4i", 0, 0.5, 0.1258], ["Ni", "4i", 0, 0.5, 0.3751], ["In", "1c", 0.5, 0.5, 0], ["Sn", "1d", 0.5, 0.5, 0.5], ["Sn", "2h", 0.5, 0.5, 0.2499]], "relaxed_in": "r²SCAN", "starting_structure": "a calculated one from the Alexandria database"}, "ground_state": {"method": "r²SCAN", "program": "our DFT code", "energy_above_hull_meV_per_atom": 23, "magnetic_order": "ferromagnetic", "kind_of_order_is_decided_in_this_method": false}, "notes_on_the_results": {"notes": ["The remaining notes are on the crystal's structure and ground state.", "The magnetic order is undecided, since the lowest states are too close to rank with confidence. DFT often gives a metal weak moments that the real one lacks, so this one's may not be real."]}, "run_times": {"this_property": ["Our DFT code, r²SCAN single point with Bader charges (16 atoms, 1,296 k-points, spin-polarised): 4.0 min on 16 vCPUs (Intel Xeon)."]}}